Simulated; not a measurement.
{"formula": "NiPSe3", "space_group": "C2/m", "property": "electronic permittivity and Born charges", "method": {"name": "HSE06 perturbation theory, with the ions held, on the structure from r²SCAN+rVV10, in its magnetic order", "program": "dft", "known_error": "In our tests of HSE06 on 15 magnetic insulators, beside four in which it gave no value or didn't finish, the electronic permittivity was typically 6% from the measured one, and no crystal's mean error was much over 10%, except in two compounds of Eu, whose values were 20 and 51% too high, but no tested crystal was made of layers or chains."}, "notes": ["The structure's stability wasn't tested in HSE06.", "The remaining notes are on the crystal's structure and ground state.", "Without a U, the gap in r²SCAN+rVV10 of a compound with moments on an open d shell can be several times too narrow.", "r²SCAN+rVV10 can choose the wrong magnetic order, or give one to a crystal that really has none."], "caution": "Some of these results are doubtful; see the notes after them.", "structure": {"cell": {"a": 6.132, "b": 10.626, "c": 6.886, "beta": 106.75}, "sites": [["Ni", "4g", 0, 0.167, 0], ["P", "4i", 0.4456, 0, 0.8339], ["Se", "4i", 0.2284, 0, 0.2412], ["Se", "8j", 0.2465, 0.175, 0.7594]], "relaxed_in": "r²SCAN+rVV10", "starting_structure": "a calculated one from the Materials Project"}, "values": {"electronic_permittivity": null, "refractive_index": null, "principal_refractive_indices": null, "birefringence": null, "reflectance_below_the_gap": null, "electronic_polarisability_Å3_per_formula_unit": null, "electronic_permittivity_tensor": null, "born_charges_e": null}, "ground_state": {"method": "r²SCAN+rVV10", "program": "dft", "energy_above_hull_meV_per_atom": 0, "magnetic_order": "antiferromagnetic"}, "notes_on_the_results": {"notes": ["The numbers that follow are only as calculated, and are too unsure to count as results. The response to a field didn't converge with the k-points of our usual mesh, and a run on a finer one gave no result.", "Electronic permittivity ε∞, with the ions held: 9.07 along b, and from 4.95 to 9.15 in the plane of a and c, with a mean of 7.72. Well below the gap and above the vibrations, the mean gives a refractive index of 2.779, and the birefringence is 0.799. Light that passes straight through the layers has indices of 3.012 and 3.025, which differ by 0.013.", "Born charges in e, as means over directions: Ni +1.34 (principal values +0.73, +1.64 and +1.65), P +1.65 (principal values +0.46, +2.25 and +2.25), Se1 −1.02 (principal values −1.36, −1.27 and −0.42), Se2 −0.99 (principal values −1.40, −1.25 and −0.31).", "Where the gap without exact exchange is narrow or closed, as it is here, HSE06's electronic permittivity can be far off."]}, "run_times": {"this_property": ["HSE06 single point (20 atoms, 18 k-points, spin-polarised): 52 s on 16 vCPUs (AMD EPYC).", "HSE06 DFPT permittivity and Born charges with their ground state (20 atoms, 18 k-points, spin-polarised): 81 min on 32 vCPUs (AMD EPYC).", "PBEsol+U single point (20 atoms, 24 k-points, spin-polarised): 22 s on 4 vCPUs (AMD EPYC).", "PBEsol+U single point (20 atoms, 90 k-points, spin-polarised): 16 s on 16 vCPUs (AMD EPYC).", "PBEsol+U single point with band energies, 3 runs (20 atoms, 90 k-points, spin-polarised): from 17 s (bands at 11 k-points) to 38 s (bands at 69 k-points) on 16 vCPUs (AMD EPYC), summing to 82 s.", "PBEsol+U DFPT permittivity and Born charges with their ground state (20 atoms, 18 k-points, spin-polarised): 5.0 min on 16 vCPUs (AMD EPYC).", "PBEsol+U DFPT permittivity and Born charges with their ground state (20 atoms, 60 k-points, 576-point k-mesh for the field's response in a reduced basis, spin-polarised): 15 min on 32 vCPUs (Intel Xeon).", "HSE06 DFPT permittivity and Born charges with their ground state, unfinished (20 atoms, 90 k-points, spin-polarised): 13 h on 32 vCPUs (AMD EPYC).", "Together these used 462 vCPU-hours."]}}